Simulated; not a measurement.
{"property": "XPS core-level shifts at a defect", "host": "Hf₀.₅Zr₀.₅O₂ in hafnia's polar orthorhombic form, with Hf and Zr in alternate (001) planes", "formula": "HfZrO4", "space_group": "Pc", "defect": "La on a site of Zr next to Ti on a site of Hf", "symbol": "La_Zr–Ti_Hf(-1)", "charge": -1, "series": ["Core-level shifts of Ti in Hf₀.₅Zr₀.₅O₂ in hafnia's polar orthorhombic form, with Hf and Zr in alternate (001) planes", "Core-level shifts of the host's atoms around a guest on a site of Zr next to Ti on a site of Hf in Hf₀.₅Zr₀.₅O₂ in hafnia's polar orthorhombic form, with Hf and Zr in alternate (001) planes"], "method": "Every value is calculated by DFT, and not measured, in the plane-wave PAW program VASP 6.6.1. The cell has 144 sites, on a lattice from r²SCAN in our DFT code, with one mean-value k-point, a cutoff of 410 eV and the PAW files Hf_sv_GW, La, O, Ti_sv and Zr_sv. The start is the lowest state of this charge in an earlier search of many sites, shapes and spins, in r²SCAN and HSE06. Its relaxation is in the meta-GGA r²SCAN, as a closed shell. That state's bonds, charges and core levels are used to choose at most three atoms, within 5.5 Å of the defect. On that structure, r²SCAN, the screened hybrid HSE06 and the GGA PBEsol give each one's binding energy as the difference of two total energies (ΔSCF), without and with a whole core hole. Its electron leaves the cell, the valence electrons relax, and the atoms and the other core electrons are held. The hole has no spin, and there is no spin–orbit coupling. Such an energy holds a constant of the PAW file, so only its shift is given, from a reference in the same supercell. Our own code aligns each cell with the perfect one by its far atoms' core levels, and takes out the potential of a charged defect's images, as Kumagai and Oba's point charges (Phys. Rev. B 89, 195205) in the crystal's calculated static permittivity. Bader charges are from critic2, with the smooth valence density summed in the whole density's basins, so they can differ from all-electron ones. The warm-ups start from neutral atoms' density, which in a charged cell draws a harmless warning from VASP's mixer (BRMIX).", "definitions": "A positive shift is to a higher binding energy. It's that between two peaks of one sample, with one Fermi level, in the limit of few defects. A defect that moves the Fermi level also moves all the peaks together, which isn't counted. A charged defect's own potential is counted, with no screening by free carriers or by a nearby defect of the other sign. The initial-state part is from the Kohn–Sham core level in the ground state, and the screening part is the rest, which is negative where the electrons screen the hole better than at the reference. The final state is the one that an SCF with a closed shell reached, and there are no satellites, widths or intensities. Few atoms lie beside a dilute defect, so a shift doesn't show that its peak could be seen. A small v is a vacancy.", "lab_check": "This method missed its lab check, whose mark was a mean miss of 25%. On 36 shifts of a host's atom with one or two known bonds changed, r²SCAN's mean miss was 0.63 eV, or 56% of the measured shifts' mean size (59% in HSE06 and 52% in PBEsol). Of the 34 that were measured at 0.3 eV or more, it gave 33 the right sign and 1 almost no shift, but it gave the smaller shift of Si–H in silicon the wrong sign. All are lines of O, C, Si, Ge or As, so no metal's line was checked, and none was measured at a lone defect in a bulk crystal. They are of the same bond at a surface, at an interface or in a film, where its strain, screening and charge differ. Our shift was too large in 13 of the 14 where our defect was charged (mostly O–H), and too small in 15 of the 22 where it was neutral. On 6 shifts between two forms of a guest, mostly in heavily doped or implanted samples, r²SCAN's mean miss was 2.55 eV (89%), with every sign right. Most of that miss is from two shifts in SiO₂ between forms of opposite charge, which it made about 2.5 times too large.", "known_error": "In our tests in r²SCAN, a cell about twice as large moved 35 shifts at 16 charged defects by a mean 0.02 eV (1.5% of their mean size) and at most 0.08, and 12 shifts at 6 neutral ones by a mean 0.04 eV (6%) and at most 0.15, at a deep defect in silicon. A cutoff of 600 eV with harder PAW files for the light elements moved 20 shifts by a mean 0.01 eV (0.7%). Like atoms' core levels in the perfect cells differ by up to 0.04 eV, and mostly by under 0.01, so a shift of under 0.1 eV means little. Searching 61 defects again, with three times the random moves, found a lower state at 7 of their 183 stable charges (4%).", "notes": ["La's own line isn't given, as charge that falls into its 4f shell splits that line."], "lines": [{"line": "Ti 2p", "atom": "Ti2", "which": "the defect's own Ti", "neighbours_in_r²SCAN": "7 O at 1.85 to 2.42 Å", "Bader_charge_in_r²SCAN_e": 2.3, "against": "the line of Ti_Hf(0) in the same crystal", "shift_eV": {"r²SCAN": -0.33, "HSE06": -0.36, "PBEsol": -0.31}, "agreement_between_methods": "The three methods agree on the sign. They span 0.05 eV, or 15% of their mean size.", "parts_in_r²SCAN_eV": {"initial_state": -0.41, "screening": 0.08}, "alignment_and_images_included_in_r²SCAN_eV": -0.06, "reference_sites_in_r²SCAN": [{"neighbours": "7 O at 1.87 to 2.41 Å", "Bader_charge_e": 2.32}]}, {"line": "O 1s", "atom": "O3", "which": "the O whose bonds the defect changes most, or one of several such, which is on or near a site of its own, 1.9 Å from the nearest part of the defect", "neighbours_in_r²SCAN": "1 Ti at 1.85 Å, 1 Zr at 2.11 Å and 1 La at 2.25 Å", "Bader_charge_in_r²SCAN_e": -1.23, "against": "the line of O on the same kind of site in the perfect crystal", "shift_eV": {"r²SCAN": -0.31, "HSE06": -0.3, "PBEsol": -0.3}, "shift_from_the_mean_line_of_all_its_sites_eV": {"r²SCAN": -0.53, "HSE06": -0.54, "PBEsol": -0.52}, "agreement_between_methods": "The three methods agree on the sign. They span 0.01 eV, or 3% of their mean size.", "parts_in_r²SCAN_eV": {"initial_state": -0.12, "screening": -0.19}, "alignment_and_images_included_in_r²SCAN_eV": -0.1, "reference_sites_in_r²SCAN": [{"share": 0.25, "neighbours": "2 Hf at 2.12 to 2.24 Å and 2 Zr at 2.15 to 2.26 Å", "Bader_charge_e": -1.34, "shift_from_the_mean_eV": 0.21}, {"share": 0.25, "neighbours": "2 Hf at 2.13 to 2.25 Å and 2 Zr at 2.13 to 2.26 Å", "Bader_charge_e": -1.34, "shift_from_the_mean_eV": 0.23}, {"share": 0.25, "neighbours": "2 Hf at 2.04 to 2.13 Å and 1 Zr at 2.17 Å", "Bader_charge_e": -1.32, "shift_from_the_mean_eV": -0.22}, {"is_this_atom's": true, "share": 0.25, "neighbours": "2 Zr at 2.04 to 2.16 Å and 1 Hf at 2.13 Å", "Bader_charge_e": -1.32, "shift_from_the_mean_eV": -0.22}]}, {"line": "O 1s", "atom": "O13", "which": "of the O at and around the defect, the one with the largest initial-state shift, which is on or near a site of its own, 2.4 Å from the nearest part of the defect", "neighbours_in_r²SCAN": "2 Hf at 2.10 to 2.23 Å, 1 Zr at 2.17 Å and 1 La at 2.44 Å", "Bader_charge_in_r²SCAN_e": -1.34, "against": "the line of O on the same kind of site in the perfect crystal", "shift_eV": {"r²SCAN": -0.46, "HSE06": -0.47, "PBEsol": -0.44}, "shift_from_the_mean_line_of_all_its_sites_eV": {"r²SCAN": -0.24, "HSE06": -0.24, "PBEsol": -0.22}, "agreement_between_methods": "The three methods agree on the sign. They span 0.03 eV, or 7% of their mean size.", "parts_in_r²SCAN_eV": {"initial_state": -0.44, "screening": -0.02}, "alignment_and_images_included_in_r²SCAN_eV": -0.1, "reference_sites_in_r²SCAN": [{"is_this_atom's": true, "share": 0.25, "neighbours": "2 Hf at 2.12 to 2.24 Å and 2 Zr at 2.15 to 2.26 Å", "Bader_charge_e": -1.34, "shift_from_the_mean_eV": 0.21}, {"share": 0.25, "neighbours": "2 Hf at 2.13 to 2.25 Å and 2 Zr at 2.13 to 2.26 Å", "Bader_charge_e": -1.34, "shift_from_the_mean_eV": 0.23}, {"share": 0.25, "neighbours": "2 Hf at 2.04 to 2.13 Å and 1 Zr at 2.17 Å", "Bader_charge_e": -1.32, "shift_from_the_mean_eV": -0.22}, {"share": 0.25, "neighbours": "2 Zr at 2.04 to 2.16 Å and 1 Hf at 2.13 Å", "Bader_charge_e": -1.32, "shift_from_the_mean_eV": -0.22}]}], "structure_in_r²SCAN": {"shape": "One La lies on a 7-fold site of Zr, with 8 O at 2.25 to 2.87 Å. One Ti lies on a 7-fold site of Hf, with 7 O at 1.85 to 2.42 Å. Those two atoms are 3.67 Å apart.", "largest_force_eV_per_Å": 0.03, "triplet_above_the_closed_shell_at_this_structure_and_k_point_eV": 3.77, "nearest_and_most_shifted_atoms": {"columns": "atom, x, y and z (Å from the defect's middle), Bader charge (e), and initial-state shift (eV; O 1s, Ti 2p and Zr 3d) from its own site in the perfect crystal, or for one of the defect's own atoms from its reference", "rows": ["La1 -0.123 1.276 1.314 +2.15 –", "Ti2 0.124 -1.276 -1.314 +2.30 -0.41", "O3 0.690 -0.564 0.300 -1.23 -0.12", "O4 -0.774 0.254 -1.948 -1.25 +0.23", "O5 1.101 -2.609 -2.481 -1.31 -0.03", "O6 -1.230 -2.291 -0.096 -1.31 -0.22", "O7 1.807 -0.260 -2.034 -1.29 -0.11", "O8 1.260 2.528 2.658 -1.33 -0.36", "O9 -1.515 -2.320 -2.572 -1.32 -0.26", "O10 -2.142 0.337 0.478 -1.30 -0.35", "O11 -0.888 0.335 3.376 -1.31 -0.38", "O12 1.402 -2.838 0.029 -1.30 -0.43", "O13 -1.377 2.854 -0.064 -1.34 -0.44", "O14 1.470 2.519 -0.065 -1.33 -0.25", "O15 -1.537 2.811 2.645 -1.33 -0.32", "O16 1.721 -0.194 2.948 -1.35 +0.06", "Zr17 -2.894 -1.313 1.258 +2.65 -0.27"]}, "references": {"Ti_Hf(0)": "One Ti lies on a 7-fold site of Hf, with 7 O at 1.87 to 2.41 Å."}, "primitive_cell_Å": ["0.0000 5.0511 0.0000", "-0.0077 0.0000 5.0781", "5.2654 0.0000 -0.0080"], "supercell_matrix": [[-2, 1, -1], [1, -2, -1], [-1, -2, 1]], "nearest_image_Å": 12.5}, "run_times": ["r²SCAN relaxation in VASP, with core levels and a triplet's single point, 2 runs (144 atoms): 1,220 to 2,182 s each on 16 vCPUs (Intel Xeon).", "r²SCAN relaxation of the perfect cell in VASP, with core levels (144 atoms): 748 s on 16 vCPUs (AMD EPYC).", "r²SCAN single point in VASP, and its Bader charges in critic2, 3 runs (144 atoms): 210 to 267 s each on 16 vCPUs (AMD EPYC, Intel Xeon).", "r²SCAN single points without a core hole and with each, in VASP, from a semilocal warm-up, 3 runs (144 atoms): 959 to 1,826 s each on 16 vCPUs (AMD EPYC).", "HSE06 single point without a core hole, in VASP, from a semilocal warm-up, 3 runs (144 atoms): 1,276 to 2,189 s each on 16 vCPUs (AMD EPYC).", "HSE06 single point with a core hole, in VASP, from a semilocal warm-up, 8 runs (144 atoms): 953 to 13,100 s each on 16 vCPUs (AMD EPYC, Intel Xeon).", "PBEsol single points without a core hole and with each, in VASP, from a semilocal warm-up, 3 runs (144 atoms): 306 to 891 s each on 16 vCPUs (AMD EPYC, Intel Xeon).", "PBEsol single point without a core hole, in VASP, from a semilocal warm-up (144 atoms): 122 s on 16 vCPUs (AMD EPYC)."]}